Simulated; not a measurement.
{"step": "Ru(C2H5)* → Ru* + C2H5*", "face": "Ru(10-11)", "about": "Part of a network of reactions for the thermal atomic layer deposition of Ru on itself. The slab was cut from the crystal at rev-vdW-DF2's lattice (a = 2.711, c = 4.276 Å), and is 6.5 Å thick, with its lowest 50% of atoms held. In rev-vdW-DF2 its surface energy is 10% above that of the lowest face that was tried, (0001). In rev-vdW-DF2's tests of this slab with Cl, CO and an adatom, a finer k-mesh than the energies' moved an energy of adsorption by up to 0.02 eV (1.0%), a wider cell (where the site was the same) by 0.008 eV (0.4%), and more held layers by 0.09 eV (4.8%), where the percentages are of those energies' mean size.", "method": "Plane-wave PAW DFT in our DFT code. rev-vdW-DF2 made the structures and vibrations, from starts that learned potentials proposed, and r²SCAN+rVV10, optB88-vdW and RPBE are single points on those structures. optB88-vdW is close kin to rev-vdW-DF2, so their agreement shows little, and RPBE has no dispersion, so it binds large fragments too weakly. A star marks what is adsorbed. Each fragment is alone in its cell on a clean face, where a film that grows is crowded and rough. Energies are electronic, with no zero-point energy unless they say so. The slab is Ru56, with its lowest 28 atoms held, in a cell of 0.93 nm² by 25 Å, with a dipole correction. Its k-mesh is 2×2 shifted for structures and 3×3 for energies, which are extrapolated from a Gaussian smearing of 0.2 eV. Each energy had a search for lower electronic states. rev-vdW-DF2's also tested for a magnet, and the other methods have spin only where it found one. Wavenumbers are with the slab held still, so by the reduced mass the stretch of a bond to one of its atoms is too low, by up to about half where that atom is much the lighter. Reactants and products are each at their lowest found, and apart, from runs that aren't among those timed here. Atoms count as bonded within 1.22 times the sum of their covalent radii plus 0.1 Å, and hollows of different stacking aren't told apart.", "search": "The learned potential PET-MAD began 18 scans and 40 guesses with the bonds half made, and refined the lowest, which it also tried at 24 other places. Another learned potential climbed from 32 copies of the lowest tops. DFT tried 3 of the lowest paths, and a lower one may exist. Moves between sites and conformers are taken to be faster than the step. One calculator jumped between all these structures, which is the likely cause of any warning on its trajectory's energy.", "known_errors": ["Against 15 barriers of small molecules on Ru, Rh, Ir and NiAl, derived from measurements (three are those of functionals that match molecular beams, one of them RPBE), the mean absolute error was 0.41 eV (46% of the mean size) in rev-vdW-DF2, 0.50 (55%) in r²SCAN+rVV10, 0.35 (39%) in optB88-vdW and 0.16 (18%) in RPBE. On average rev-vdW-DF2 put the 7 from the gas 0.56 eV (77%) too low, the 5 splittings on the surface 0.29 eV (31%) too low and the 3 recombinations 0.28 eV (22%) too high. In rev-vdW-DF2, 29 differences between them of over 0.2 eV (0.87 on average) were 58% off, and 86% had the right sign. So rev-vdW-DF2 missed our pass mark (0.2 eV and 25%, with differences under 50% off and 85% right in sign). RPBE met it. Trends between faces are barely tested. No measured case had a halogen, a precursor or a large ligand, or was on Mo or a silicide.", "In all 26 whole reactions that were checked against tabulated enthalpies (of metal halides, carbonyls and RuO₄), all four methods put the way from the gaseous precursor to the film too far uphill, by a mean 1.6 to 1.9 eV a molecule (47% to 57% of the mean size). Their spread doesn't show this error, and how it's shared among the steps is unknown.", "A random 162 steps were searched again on PET-MAD alone, about three times as hard and from another seed. In rev-vdW-DF2 its top was over 0.1 eV lower (about 14% of a typical barrier) in 24, and that much higher in 11. Only 10 of the lower ones were converged saddles that lead to the products, and those were at most 0.5 eV lower.", "As a test of the program alone, VASP made r²SCAN+rVV10 single points on the same structures for 1099 steps of smaller fragments without spin. Its barriers differed from our DFT code's by a mean 0.004 eV (0.6% of their mean size), and by at most 0.03."], "outcome": "The top is a saddle that was converged on DFT's forces, with a negative curvature along its mode. DFT relaxations from its two sides gave the structures before and after it. Those could stop at 0.05 eV/Å, so either may be a shelf and no true minimum.", "top_above_the_reactants_eV": {"r²SCAN+rVV10": 0.55, "optB88-vdW": 0.55, "RPBE": 0.85}, "reaction_energy_eV": {"rev-vdW-DF2": 0.06, "r²SCAN+rVV10": 0.03, "optB88-vdW": 0.16, "RPBE": 0.46, "range": "0.43 eV, 242% of their mean size (0.13 eV without RPBE)", "signs": "too near zero to tell"}, "rates": {"about": "By transition-state theory, at kT/h over the highest in free energy of the top and the two sides, with no tunnelling, diffusion or count of equivalent paths. Where two fragments meet, a constant is per site, and is to be multiplied by both coverages. The adsorbate's atoms vibrate harmonically on a rigid slab, with imaginary modes and those under 50 cm⁻¹ raised to that, which understates the entropy of what is loosely bound.", "°C": [200, 300, 400], "forward": {"rev-vdW-DF2_zero_point_change_to_the_top_eV": -0.05, "rev-vdW-DF2_prefactor_over_the_top_at_300_°C_per_s": "7.3e+11", "log10_rate_constant_per_s": {"rev-vdW-DF2": [6.6, 7.5, 8.2], "r²SCAN+rVV10": [6.5, 7.4, 8.1], "optB88-vdW": [6.5, 7.4, 8.1], "RPBE": [3.3, 4.8, 5.8], "range": [3.3, 2.7, 2.4], "range_without_RPBE": [0.1, 0.1, 0.1]}}, "backward": {"rev-vdW-DF2_zero_point_change_to_the_top_eV": 0.0, "rev-vdW-DF2_prefactor_over_the_top_at_300_°C_per_s": "6.6e+12", "log10_rate_constant_per_s": {"rev-vdW-DF2": [7.8, 8.7, 9.3], "r²SCAN+rVV10": [7.3, 8.3, 9.0], "optB88-vdW": [8.7, 9.5, 10.0], "RPBE": [8.6, 9.4, 9.9], "range": [1.4, 1.2, 1.0], "range_without_RPBE": [1.4, 1.2, 1.0]}}}, "in_rev-vdW-DF2": {"apart": {"Ru(C2H5)*": "Ru to 4 Ru", "Ru*": "Ru to 4 Ru", "C2H5*": "C to 3 Ru; H to 1 Ru (×2)"}, "along_the_path": {"before": {"eV_against_the_top_on_the_structures_mesh": -0.05, "parting_Ru1–C2_Å": 2.45, "bonded": "Ru to 4 Ru; C to 1 Ru"}, "top": {"eV_against_the_top_on_the_structures_mesh": 0.0, "parting_Ru1–C2_Å": 2.72, "bonded": "Ru to 4 Ru; C to 1 Ru"}, "after": {"eV_against_the_top_on_the_structures_mesh": -0.13, "parting_Ru1–C2_Å": 3.29, "bonded": "Ru to 4 Ru; C to 2 Ru; H to 1 Ru"}}, "at_the_top": {"bonds_to_the_slab_Å": {"Ru1–Ru(s)": [2.49, 2.49, 2.49, 2.49], "C2–Ru(s)": [2.14]}, "own_bonds_Å": {"C2–H3": 1.13, "C2–H4": 1.12, "C2–C5": 1.52, "C5–H6": 1.1, "C5–H7": 1.1, "C5–H8": 1.11}, "bader_charge_e": -0.21, "bader_charges_e": {"Ru1": 0.03, "C2": -0.19, "H3": -0.05, "H4": -0.02, "C5": 0.03, "H6": -0.0, "H7": 0.0, "H8": -0.01}, "work_function_eV": {"clean": 5.2, "with_it": 4.53}, "d_band_centre_of_the_bonded_atoms_when_clean_eV": -1.38, "largest_move_of_a_slab_atom_Å": 0.16, "wavenumbers_cm-1": "102i 67 93 107 126 204 209 226 410 560 854 925 986 1141 1157 1324 1346 1406 1422 2575 2712 2859 2926 2991", "structure_Å": "Ru1 0.00 0.00 1.51; C2 -1.56 2.13 2.15; H3 -0.73 1.65 2.76; H4 -1.24 3.21 2.20; C5 -2.89 1.95 2.87; H6 -2.85 2.30 3.91; H7 -3.21 0.89 2.87; H8 -3.69 2.52 2.36; Ru(s) 1.14 1.36 -0.24; Ru(s) 1.15 -1.38 -0.22; Ru(s) -1.48 1.44 0.13; Ru(s) -1.47 -1.41 0.08"}}, "run_times": ["a search for a fragment's poses with the learned potential PET-MAD (64 atoms): 526 s on 16 vCPUs (Intel Xeon).", "a search for a step's saddles with the learned potential PET-MAD (64 atoms): 1,783 s on 16 vCPUs (Intel Xeon).", "rev-vdW-DF2 search for a saddle and its ends in our DFT code, with the learned potential PET-MAD choosing the steps (64 atoms): 1,854 s on 16 vCPUs (Intel Xeon).", "rev-vdW-DF2 relaxation of a slab in our DFT code (56 atoms): 27 s on 16 vCPUs (AMD EPYC).", "rev-vdW-DF2 single point on a slab in our DFT code, with a search for lower electronic states, 3 runs (56 to 64 atoms): 19 to 386 s each on 16 vCPUs (AMD EPYC).", "r²SCAN+rVV10 single point on a slab in our DFT code, with a search for lower electronic states, 2 runs (56 to 64 atoms): 107 to 126 s each on 16 vCPUs (AMD EPYC).", "optB88-vdW single point on a slab in our DFT code, with a search for lower electronic states, 2 runs (56 to 64 atoms): 46 to 68 s each on 16 vCPUs (AMD EPYC, Intel Xeon).", "RPBE single point on a slab in our DFT code, with a search for lower electronic states, 2 runs (56 to 64 atoms): 29 to 31 s each on 16 vCPUs (AMD EPYC).", "searches for saddles and their ends with a learned potential, and not DFT (64 atoms): 26 s on one shared H100.", "rev-vdW-DF2 force constants of an adsorbate by finite differences in our DFT code, 2 runs (64 atoms): 316 to 964 s each on 16 vCPUs (AMD EPYC, Intel Xeon)."]}